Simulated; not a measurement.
{"formula": "RhSi", "space_group": "P2_1/c", "property": "relaxed structure and ground state", "method": {"name": "MS2", "program": "VASP 6.6.1", "in_general": "The crystal is relaxed with density functional theory in VASP, a plane-wave PAW code, using MS2, a meta-GGA functional, with spin. DFT starts from a learned potential's guess (PET-MAD or PET-OMat) where that lies near the starting structure, and from the starting structure too where the guess goes far. A few collinear magnetic orders are tried wherever a moment survives, and the relaxation keeps the starting symmetry unless such an order lowers it. All this is at 0 K, for perfectly ordered crystals, without zero-point energy, spin–orbit coupling, a Hubbard U or long-range dispersion forces. VASP gives the energies, forces and stresses, and our own optimiser moves the atoms and the cell, with the stress corrected for the finite cutoff. In our tests, runs on one structure settled in states up to 0.17 eV per atom apart, and volumes were up to 8% too small."}, "structure": {"cell": {"a": 4.579, "b": 4.575, "c": 5.52, "beta": 116.22}, "sites": [["Rh", "4e", 0.1992, 0.1456, 0.3866], ["Si", "4e", 0.2936, 0.6472, 0.5668]], "relaxed_in": "MS2", "starting_structure": "a measured one from the Crystallography Open Database", "before_relaxation": {"space_group": "P2_1/c", "cell": {"a": 4.588, "b": 4.568, "c": 5.535, "beta": 115.92}, "sites": [["Rh", "4e", 0.1994, 0.1499, 0.3994], ["Si", "4e", 0.303, 0.638, 0.606]]}}, "values": {"volume_Å3_per_atom": 12.97, "density_g_per_cm3": 8.39, "formation_energy_eV_per_atom": -0.716, "band_gap_eV": 0.0, "magnetic_order": "none"}, "measured": ["Measured at an unlisted temperature: a = 4.588 Å, b = 4.568 Å, c = 5.535 Å and β = 115.92° (Schellenberg et al., Journal of the Less-Common Metals 109, 261, 1985; COD 1540903). The relaxed volume is 0.6% smaller. In the measured cell, the relaxed fractional coordinates put every atom within 0.21 Å of its measured place."], "notes_on_the_results": {"notes": ["Relaxed RhSi: space group P2_1/c, 8 atoms in the primitive cell, 12.97 Å³ per atom, 8.39 g/cm³", "Neighbours: Rh has 7 Si (6 at 2.40 to 2.56 and 1 at 2.88 Å) and 6 Rh at 2.81 to 2.95 Å. Si has 7 Rh (6 at 2.40 to 2.56 and 1 at 2.88 Å) and 2 Si at 2.68 and 2.80 Å.", "DFT ends in this structure both from the starting structure and from a learned potential's guess.", "Formation energy: −0.716 eV per atom, from fcc Rh (space group Fm-3m) and Si (space group Fd-3m).", "Magnetism: no moments. No lower state came from starting with parallel spins.", "Band gap (MS2): none, as the valence and conduction bands overlap, by at least 0.37 eV. The density of states at the Fermi level, averaged over about 0.1 eV, is 0.06 per eV per atom."]}, "run_times": {"this_calculation": ["VASP, MS2 single point, 4 runs (8 atoms, light settings): from 79 s (48 k-points, spin-polarised) to 4.3 min (252 k-points, spin-polarised) on 4 vCPUs (Intel Xeon), summing to 9.2 min.", "VASP, MS2 single point (8 atoms, 420 k-points): 1.8 min on 16 vCPUs (AMD EPYC).", "The learned potential PET-OMat, finite-difference Hessian to precondition DFT's relaxation, 3 runs (8 atoms): 10 to 13 s each on 4 vCPUs (AMD EPYC), summing to 36 s.", "VASP, MS2 relaxation, 2 runs (8 atoms): 86 s (72 k-points, 3 steps) and 3.4 min (192 k-points, 4 steps) on 16 vCPUs (AMD EPYC).", "VASP, MS2 relaxation (8 atoms, 48 k-points, 6 steps): 4.5 min on 4 vCPUs (AMD EPYC).", "VASP, MS2 single point with band energies (8 atoms, 420 k-points, bands at 1,468 k-points): 17 min on 16 vCPUs (AMD EPYC).", "Together these used 7.3 vCPU-hours."]}}